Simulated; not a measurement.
{"formula": "Ca3MoO6", "space_group": "C2/m", "property": "effective masses", "method": {"name": "r²SCAN without spin–orbit coupling or phonons, as the bare bands' conductivity masses, averaged over each edge's carriers at 300 K", "program": "The DFT code and BoltzTraP2 26.3.1", "known_error": "We have no test on bands as narrow as its holes', whose masses depend strongly on the functional, and whose real carriers often hop as small polarons, while in our tests the electrons' masses of 12 semiconductors were 8% off HSE06's."}, "notes": ["A carrier's mass is the harmonic mean over directions.", "The distance to the next band is the least at one k-point, among the states within 0.1 eV of the edge.", "Coordinates of k are in the reciprocal axes of the conventional cell.", "The remaining notes are on the crystal's structure and ground state.", "The gap in r²SCAN is typically 20 to 30% too narrow, by our tests."], "caution": "The crystal's structure or ground state is in some doubt; see the notes after the results.", "structure": {"cell": {"a": 9.689, "b": 5.7, "c": 5.658, "beta": 123.59}, "sites": [["Ca", "2a", 0, 0, 0], ["Ca", "4i", 0.2466, 0, 0.7164], ["Mo", "2d", 0, 0.5, 0.5], ["O", "4i", 0.2816, 0, 0.1576], ["O", "8j", 0.0704, 0.2651, 0.3455]], "relaxed_in": "r²SCAN", "starting_structure": "a calculated one from the Alexandria database"}, "values": {"electron_mass_mₑ": 1.4, "electron_masses_by_direction_mₑ": {"along b": 0.82, "at 8° from c": 1.4, "at 8° from the normal to the bc plane": 5.9}, "electron_density_of_states_mass_mₑ": 1.7, "effective_density_of_conduction_states_at_300_K_per_cm3": 5.8e+19, "conduction_bottom_at": "zone-boundary point k = (1, 0, 0)", "distance_to_the_next_conduction_band_eV": 0.26, "hole_mass_mₑ": 6.9, "hole_masses_by_direction_mₑ": {"at 21° from [101]": 5.8, "at 13° from [10−1]": 6.5, "along b": 9.2}, "hole_density_of_states_mass_mₑ": 17, "effective_density_of_valence_states_at_300_K_per_cm3": 1.7e+21, "valence_top_at": "near k = (0.67, 0.25, 0)", "distance_to_the_next_valence_band_eV": 0.0}, "ground_state": {"method": "r²SCAN", "program": "dft", "energy_above_hull_meV_per_atom": 44, "magnetic_order": "none"}, "notes_on_the_results": {"notes": ["The remaining notes are on the crystal's structure and ground state.", "The crystal lies 44 meV per atom above another structure of this formula, one from Alexandria in space group R-3."]}, "run_times": {"this_property": ["r²SCAN single point with band energies, 2 runs (10 atoms, 4×4×4 k-mesh): 5 s (bands at 1 k-point) and 14 s (bands at 114 k-points) on 4 vCPUs (AMD EPYC).", "r²SCAN single point with band energies, 4 runs (10 atoms, 4×4×4 k-mesh): from 7 s (bands at 262 k-points) to 12 s (bands at 302 k-points) on 16 vCPUs (AMD EPYC), summing to 38 s.", "BoltzTraP2, band interpolation and Boltzmann transport (10 atoms, 7 bands, 638 irreducible k-points): 12 s on 4 vCPUs (Intel Xeon).", "Together these used 12 vCPU-minutes."]}}